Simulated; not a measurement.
{"formula": "Ag2MnGeS4", "space_group": "I-42m", "property": "electric field gradients and quadrupole couplings", "method": {"name": "r²SCAN", "program": "dft", "known_error": "In our tests on 74 crystals, none a known magnet or with a U, 83 quadrupole couplings lay typically 10% from the measured ones, but small ones can be far off, and in four salts with nearly degenerate d orbitals Fe's Mössbauer splittings were mostly 1.6 to 3 times too large."}, "notes": ["The gradients are for atoms at rest. Vzz is the tensor's principal value of largest size. A coupling is the size of eQVzz/h, for the isotope's tabulated quadrupole moment Q (Stone, IAEA, INDC(NDS)-0833, 2021).", "The gradients are those of the magnetic state, whose order, uneven filling of the orbitals or slight distortion can give a site a gradient or an asymmetry that the structure's symmetry forbids. Where it makes a site's atoms differ, the largest is given. An NQR line leaves out the hyperfine field of that order, which would split it.", "The remaining notes are on the crystal's structure and ground state.", "r²SCAN can choose the wrong magnetic order, or give one to a crystal that really has none."], "caution": "The crystal's structure or ground state is in some doubt; see the notes after the results.", "structure": {"cell": {"a": 5.475, "c": 11.79}, "sites": [["Ag", "4d", 0, 0.5, 0.25], ["Mn", "2a", 0, 0, 0], ["Ge", "2b", 0, 0, 0.5], ["S", "8i", 0.2346, 0.2346, 0.3892]], "relaxed_in": "r²SCAN", "starting_structure": "a calculated one from the Alexandria database"}, "values": {"sites": {"Ag": {"Vzz_1e21_V_per_m2": -5.63, "asymmetry": 0.0}, "Mn": {"Vzz_1e21_V_per_m2": 4.11, "asymmetry": 0.0, "Vzz_axis": "along c", "isotope": "55Mn", "quadrupole_coupling_size_MHz": 32.8, "highest_NQR_line_MHz": 9.83}, "Ge": {"Vzz_1e21_V_per_m2": 0.63, "asymmetry": 0.1, "isotope": "73Ge", "quadrupole_coupling_size_MHz": 2.98, "highest_NQR_line_MHz": 0.496}, "S": {"Vzz_1e21_V_per_m2": 13.7, "asymmetry": 0.24, "isotope": "33S", "quadrupole_coupling_size_MHz": 23.0, "highest_NQR_line_MHz": 11.6}}}, "ground_state": {"method": "r²SCAN", "program": "dft", "energy_above_hull_meV_per_atom": 22, "magnetic_order": "antiferromagnetic"}, "notes_on_the_results": {"notes": ["By Löwdin's projections, Mn's d orbitals hold 5.34 electrons, and dxy + dx²−y² − (dxz + dyz)/2 − dz² is +0.07, with z along the axis of Vzz. These counts move charge from anions to cations, so they compare only between sites with like neighbours, and to about 0.03 electron. A positive imbalance makes Vzz more positive, but uneven p orbitals, which aren't counted, often outweigh it.", "The remaining notes are on the crystal's structure and ground state.", "The crystal lies 22 meV per atom above another structure of this formula, one built by analogy with a form of Li₂MnGeS₄, in space group Pna2_1.", "Without a U, the gap in r²SCAN of a compound with moments on an open d shell can be several times too narrow."]}, "run_times": {"this_property": ["r²SCAN single point with electric field gradients (16 atoms, 128 k-points, spin-polarised): 35 s on 16 vCPUs (AMD EPYC).", "r²SCAN single point (16 atoms, 128 k-points, spin-polarised): 30 s on 16 vCPUs (AMD EPYC).", "Together these used 17 vCPU-minutes."]}}